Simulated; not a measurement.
{"formula": "Cs4AcO4", "space_group": "C2/m", "property": "relaxed structure and formation energy", "method": {"name": "r²SCAN+rVV10", "program": "our DFT code", "known_error": "On compounds with a large volume per atom in our tests, it missed measured formation enthalpies by 0.06 eV per atom and volumes by 1.7% on average."}, "notes": ["The values with spin–orbit coupling rest on a further run, with no atom moved and the spins started along c. All the others leave it out. In our tests on six compounds, our DFT code and VASP differed by 0.01 eV per atom on average in the coupling's effect on the formation energy.", "The hull is built from a list of measured and predicted phases of these elements, in the same method. Most of those were relaxed by a learned potential and then loosely by DFT, which in a few left the potential's cell as it was.", "A label such as Cs1 counts that element's sites, in the structure's order.", "The formation energy is relative to bcc Cs, fcc Ac and O₂ molecules.", "Our list of phases has no other structure of this formula, so none was compared.", "Actinium has no stable isotope, so this crystal is radioactive.", "Its gap is called direct or indirect in the zone of the magnetic cell, which is twice as large as the crystal's primitive cell and folds its bands.", "Its two gaps alone don't show whether spin–orbit coupling has inverted the bands.", "Where the moments lie on non-metals, the gap in r²SCAN+rVV10 can be far narrower than a hybrid functional's.", "r²SCAN+rVV10 can choose the wrong magnetic order, or give one to a crystal that really has none."], "structure": {"cell": {"a": 13.896, "b": 3.989, "c": 10.046, "beta": 123.7}, "sites": [["Cs", "4i", 0.1988, 0, 0.8061], ["Cs", "4i", 0.3962, 0, 0.5996], ["Ac", "2a", 0, 0, 0], ["O", "4i", 0.1712, 0, 0.2657], ["O", "4i", 0.4229, 0, 0.0781]], "relaxed_in": "r²SCAN+rVV10", "before_relaxation": {"source": "a calculated one from the Alexandria database", "space_group": "C2/m", "cell": {"a": 14.288, "b": 4.046, "c": 10.513, "beta": 122.18}, "sites": [["Cs", "4i", 0.2085, 0, 0.8121], ["Cs", "4i", 0.3965, 0, 0.619], ["Ac", "2a", 0, 0, 0], ["O", "4i", 0.1649, 0, 0.2508], ["O", "4i", 0.4255, 0, 0.0745]]}}, "values": {"formation_energy_eV_per_atom": -1.849, "energy_above_hull_meV_per_atom": 67, "cohesive_energy_eV_per_atom": 3.89, "band_gap_eV": 0.18, "gap_is_direct": false, "least_direct_gap_eV": 0.21, "density_g_per_cm3": 5.9, "volume_Å3_per_atom": 25.74, "magnetic_order": "antiferromagnetic", "kind_of_order_is_decided_in_this_method": true, "net_moment_μB_per_formula_unit": 0.0, "formation_energy_with_spin_orbit_eV_per_atom": -1.861, "band_gap_with_spin_orbit_eV": 0.24, "dimensions_of_bonding": 3, "is_polar": false, "nearest_neighbours_Å": {"Ac–O": 2.4, "Cs–O": 2.78}, "neighbours": {"Cs1": "5 O (1 at 2.78, 2 at 3.04 and 2 at 3.22 Å)", "Cs2": "4 O (1 at 2.79, 2 at 2.84 and 1 at 3.06 Å) [CsO₄, all to one side, with angles of 77, 89, 97 and 171°]", "Ac": "6 O (2 at 2.40 and 4 at 2.58 Å) [AcO₆ octahedron, angles 79 to 101°]", "O1": "1 Ac at 2.40 Å and 5 Cs (2 at 2.84, 2 at 3.04 and 1 at 3.06 Å)", "O2": "2 Ac at 2.58 Å and 4 Cs (1 at 2.78, 1 at 2.79 and 2 at 3.22 Å)"}, "shortest_distances_of_other_pairs_Å": {"Cs–Cs": 3.88, "Cs–Ac": 3.98, "Ac–Ac": 3.99}, "lowest_mixture_of_other_formulas": [{"formula": "CsAcO2", "space_group": "P6_3/mmc", "share_of_atoms": 0.444, "formation_energy_eV_per_atom": -2.803, "structure_is_by_analogy": true}, {"formula": "Cs2O", "space_group": "R-3m", "share_of_atoms": 0.333, "formation_energy_eV_per_atom": -1.195, "structure_is_from": "the Materials Project"}, {"formula": "Cs2O2", "space_group": "Immm", "share_of_atoms": 0.222, "formation_energy_eV_per_atom": -1.225, "structure_is_from": "the Materials Project"}], "energy_above_that_mixture_meV_per_atom": 67}, "notes_on_the_results": {"notes": ["DFT reaches this structure both by itself and after a learned potential has taken the relaxation's first steps. No distortion of lower symmetry was looked for, except any that an order of spins or orbitals brings, so the crystal may be unstable against one.", "Through its 6 O, Ac shares edges with 2 Ac. That count leaves out Cs."]}, "run_times": {"relaxation_and_ground_state": ["The learned potential PET-MAD, first guess at the structure, which DFT may not use (9 atoms): 12 s on 4 vCPUs (AMD EPYC).", "Our DFT code, r²SCAN+rVV10 single point, 3 runs (9 atoms): from 39 s (144 k-points, light settings) to 73 s (48 k-points, spin-polarised) on 4 vCPUs (Intel Xeon), summing to 2.9 min.", "Our DFT code, r²SCAN+rVV10 single point, 15 runs (spin-polarised): from 19 s to 4.1 min (both of those: 9 atoms, 144 k-points, light settings) on 16 vCPUs, summing to 17 min.", "Our DFT code, r²SCAN+rVV10 relaxation, 2 runs (9 atoms, spin-polarised): 3.0 min (81 k-points, 6 steps) and 4.8 min (200 k-points, 9 steps) on 16 vCPUs (Intel Xeon).", "Our DFT code, r²SCAN+rVV10 single point with band energies, 4 runs (18 atoms, spin-polarised): from 29 s (200 k-points, bands at 9 k-points) to 1.8 min (200 k-points, bands at 110 k-points) on 16 vCPUs, summing to 4.2 min.", "Our DFT code, r²SCAN+rVV10+SOC single point with band energies, 2 runs (18 atoms, 30 k-points): 2.2 min (bands at 14 k-points) and 41 min (with a search for the band edges over many further k-points) on 16 vCPUs.", "Together these used 19 vCPU-hours."]}}